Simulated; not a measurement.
{"formula": "RbCuO", "space_group": "I4/mmm", "property": "surface energy and band edges", "of": {"face": "(0 0 1)", "termination": "RbCuO, with RbCuO at 2.91 Å beneath it as cut"}, "method": {"name": "r²SCAN on a slab, with HSE06 for the band edges that are marked so", "program": "dft", "known_error": "In our tests on ten faces, ionisation energies were on average 0.4 eV off in HSE06 and 0.8 in r²SCAN, and up to 1.1 and 1.7 too low (MgO), and seven faces' affinities 0.3 and 0.4 eV off on average, and up to 0.9 and 1.2; the surface energy is untested."}, "notes": ["The band edges are the crystal's own, and leave out the face's states in the gap.", "The cut breaks 8.9 Rb–O (2.93 Å) bonds per nm², for the two new faces together.", "The slab is bare and stoichiometric. A learned potential (PET-OMat) chose its cut and starting positions, from which r²SCAN relaxed it, with its middle held. A reconstruction may have been missed.", "The remaining notes are on the crystal's structure and ground state.", "r²SCAN puts Cu's and Ag's filled d levels too high, so such a compound's gap is typically 0.8 to 1.5 eV too narrow, and can close."], "structure": {"cell": {"a": 9.477, "c": 5.822}, "sites": [["Rb", "8i", 0.3047, 0, 0], ["Cu", "8h", 0.3645, 0.3645, 0], ["O", "8j", 0.2286, 0.5, 0]], "relaxed_in": "r²SCAN", "starting_structure": "a measured one from the Crystallography Open Database", "slab": {"atoms": 72, "thickness_A": 17.5, "surface_cell": {"a": 9.48, "b": 9.48, "gamma": 90.0}}}, "values": {"surface_energy_J_per_m2": 0.31, "ionisation_energy_eV": 3.22, "electron_affinity_eV": 1.73, "ionisation_energy_hse06_eV": 4.15, "electron_affinity_hse06_eV": 1.41, "gap_at_face_eV": 1.11, "filled_surface_states_above_valence_top_eV": 0.38, "tensile_surface_stress_averaged_over_directions_N_per_m": 0.3, "outer_atoms_move_out_from_slab_middle_A": {"O": -0.09, "Rb": -0.02, "Cu": -0.06}}, "ground_state": {"method": "r²SCAN", "program": "dft", "energy_above_hull_meV_per_atom": 0, "magnetic_order": "none"}, "run_times": {"this_property": ["The learned potential PET-OMat, first guess at the structure, which DFT may not use (12 atoms): 7 s on 4 vCPUs (AMD EPYC).", "The learned potential PET-OMat, screening and relaxations of candidate slabs, 3 runs (at most 128 atoms): from 44 s (1 face) to 3.7 min (13 faces) on 16 vCPUs, summing to 5.6 min.", "r²SCAN relaxation in a fixed cell, 2 runs (9 k-points, cell with vacuum, 3 steps): 27 s (24 atoms) and 47 s (36 atoms) on 4 vCPUs (Intel Xeon 6975P-C).", "r²SCAN relaxation in a fixed cell, 4 runs (4 k-points, cell with vacuum, 4 steps): from 19 s (48 atoms) to 2.2 min (120 atoms) on 16 vCPUs (Intel Xeon), summing to 4.5 min.", "r²SCAN single point, 7 runs: from 6 s (12 atoms, 4×4×4 k-mesh) to 76 s (36 atoms, 16 k-points, cell with vacuum) on 4 vCPUs (Intel Xeon), summing to 4.7 min.", "r²SCAN single point, 5 runs (cell with vacuum): from 18 s (48 atoms, 9 k-points) to 2.3 min (120 atoms, 6 k-points) on 16 vCPUs (Intel Xeon), summing to 4.4 min.", "r²SCAN single point with band energies, 3 runs (cell with vacuum): from 46 s (36 atoms, 16 k-points, bands at 26 k-points) to 7.1 min (120 atoms, 6 k-points, bands at 12 k-points) on 16 vCPUs (Intel Xeon), summing to 8.7 min.", "r²SCAN single point with band energies, 2 runs (12 atoms, bands at 1 k-point): 4 s (45 k-points) and 13 s (81 k-points) on 4 vCPUs.", "HSE06 single point with band energies (12 atoms, 81 k-points, bands at 2 k-points): 35 s on 16 vCPUs (Intel Xeon).", "HSE06 single point, 3 runs (cell with vacuum): from 30 s (24 atoms, 9 k-points) to 7.2 min (72 atoms, 4 k-points) on 16 vCPUs (Intel Xeon), summing to 9.3 min.", "Together these used 9.3 vCPU-hours.", "These runs were for 3 cuts of its faces together."]}}